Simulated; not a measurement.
{"formula": "CaMoO4", "space_group": "I4_1/a", "property": "the electronic and static permittivities, Born charges and optical vibrations at Γ", "method": {"name": "the dielectric response, starting from the crystal as relaxed in HSEsol", "program": "our DFT code", "run_in": "HSEsol", "as_run": ["Our DFT code calculated the response to a field and the vibrations at Γ by perturbation theory in HSEsol, for the relaxed crystal. The force constants come from a coarser k-mesh than usual, and are corrected by the change that r²SCAN shows between the two."], "by_quantity": ["birefringence: HSEsol, of the electrons alone, at long wavelengths; in size", "refractive index: HSEsol, of the electrons alone, at long wavelengths"], "in_general": "Perturbation theory gives the electronic permittivity and, except in most magnets, the Born charges. Where it can't take the ground state's functional, another stands in. Harmonic vibrations give the ions' part. Against measurements, r²SCAN's electronic permittivity was typically 5% off (HSE06's 2%), at worst 31% high or 66% low, and the top frequency 3%. Across 120 crystals, r²SCAN's static permittivity was typically 4% off below 20, and 21% above. Our DFT code gives the electrons' response and force constants. A repeat uses VASP. Our own scripts take slopes where runs give only forces or Berry phases, impose symmetry and sum rules, find the modes, and apply Gonze and Lee's formulas."}, "notes": ["Our DFT code calculated the response to a field and the vibrations at Γ by perturbation theory in HSEsol, for the relaxed crystal. The force constants come from a coarser k-mesh than usual, and are corrected by the change that r²SCAN shows between the two."], "structure": {"origin_choice": 2, "cell": {"a": 5.183, "c": 11.26}, "sites": [["Ca", "4a", 0, 0.25, 0.125], ["Mo", "4b", 0, 0.25, 0.625], ["O", "16f", 0.1507, 0.0087, 0.7099]], "relaxed_in": "HSEsol", "starting_structure": "a measured one from the Crystallography Open Database"}, "values": {"electronic_permittivity": 3.61, "static_permittivity": 10.9, "refractive_index": 1.9, "birefringence": 0.004, "lowest_optical_vibration_at_Γ_in_cm⁻¹": 110, "highest_vibration_at_Γ_without_the_longitudinal_shift_in_cm⁻¹": 937, "highest_vibration_at_Γ_with_the_longitudinal_shift_in_cm⁻¹": 955}, "notes_on_the_results": {"notes": ["Electronic permittivity ε∞, with the ions held: 3.60 in the plane of a and b and 3.62 along c, with a mean of 3.61. Well below the gap and above the vibrations, the mean gives a refractive index of 1.900, and the birefringence is 0.004, with the higher index for a field along c.", "Born charges in e, as means over directions: Ca +2.85, Mo +4.77, O −1.90 (principal values −3.41, −1.22 and −1.08).", "Static permittivity, with the ions free and the cell held: 11.6 in the plane of a and b and 9.50 along c, with a mean of 10.9. Of the 7.30 that the ions add to the mean, 3.13 comes from the vibration at 205 cm⁻¹ (kinetic energy 77% Ca and 14% Mo), 1.11 from that at 251 cm⁻¹ (81% O and 12% Ca) and 0.94 from that at 151 cm⁻¹ (96% O). The polar vibrations' mean frequency, weighted by what each adds and taken over inverse squares, is 221 cm⁻¹.", "Optical vibrations at Γ, without the longitudinal shift, run from 110 to 937 cm⁻¹, and number 33. The lowest one's kinetic energy is 72% Mo and 25% O, and the highest one's 100% O. With the field that a long polar wave brings, the highest frequency in any direction is 955 cm⁻¹, and that vibration's kinetic energy is 78% O and 21% Mo."]}, "run_times": {"this_calculation": ["Our DFT code, HSEsol DFPT Γ-point phonons with their ground state (12 atoms, 32 k-points): 5.0 min on 16 vCPUs (Intel Xeon).", "Our DFT code, r²SCAN DFPT Γ-point phonons with their ground state, 2 runs (12 atoms): 86 s (32 k-points) and 2.7 min (75 k-points) on 16 vCPUs (Intel Xeon).", "Our DFT code, HSEsol single point (12 atoms, 16 k-points): 9 s on 16 vCPUs (Intel Xeon).", "Our DFT code, HSEsol DFPT permittivity and Born charges with their ground state (12 atoms, 16 k-points): 51 s on 16 vCPUs (Intel Xeon).", "Together these used 2.7 vCPU-hours."]}}